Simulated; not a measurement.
{"fragment": "CF2C(O)CC(CF3)O", "formula": "C5O2F5", "face": "Rh(211)", "about": "Part of a network of reactions for the thermal atomic layer deposition of Rh on itself. The slab was cut from the crystal at rev-vdW-DF2's lattice (a = 3.811 Å), and is 8.4 Å thick, with its lowest 50% of atoms held. It has (111) terraces three atoms wide, between (100) steps. In rev-vdW-DF2's tests of this slab with Cl, CO and an adatom, a finer k-mesh than the energies' moved an energy of adsorption by up to 0.02 eV (1.3%), a wider cell (where the site was the same) by 0.006 eV (0.4%), and more held layers by 0.03 eV (1.7%), where the percentages are of those energies' mean size. The clean slab has no moment in rev-vdW-DF2, but r²SCAN+rVV10 has a magnetic state that is 2 meV an atom lower, which isn't used.", "method": "Plane-wave PAW DFT. rev-vdW-DF2 made the structures and vibrations, from starts that learned potentials proposed, and r²SCAN+rVV10, optB88-vdW and RPBE are single points on those structures. optB88-vdW is close kin to rev-vdW-DF2, so their agreement shows little, and RPBE has no dispersion, so it binds large fragments too weakly. A star marks what is adsorbed. Each fragment is alone in its cell on a clean face, where a film that grows is crowded and rough. Energies are electronic, with no zero-point energy unless they say so. The slab is Rh120, with its lowest 60 atoms held, in a cell of 1.78 nm² by 25 Å, with a dipole correction. Its k-mesh is 2×2 shifted for structures and 2×2 shifted for energies, which are extrapolated from a Gaussian smearing of 0.2 eV. Each energy had a search for lower electronic states. rev-vdW-DF2's also tested for a magnet, and the other methods have spin only where it found one. Free molecules and solids were relaxed in rev-vdW-DF2 too, in cells and meshes of their own, and each method has one cutoff for them and the slab. Atoms count as bonded within 1.22 times the sum of their covalent radii plus 0.1 Å, and hollows of different stacking aren't told apart. Wavenumbers are with the slab held still, so by the reduced mass the stretch of a bond to one of its atoms is too low, by up to about half where that atom is much the lighter.", "search": "The learned potential PET-MAD relaxed 112 starts, which were made by docking it at random sites. It then tried 96 changes to the lowest. Another learned potential relaxed 144 more starts. DFT relaxed 4 of the proposed structures.", "known_errors": ["Against 9 binding energies of H, O and small molecules on Ru, Rh and Ir, derived from measurements, the mean absolute error was 0.33 eV (29% of the mean size) in rev-vdW-DF2, 0.49 (43%) in r²SCAN+rVV10, 0.33 (29%) in optB88-vdW and 0.29 (25%) in RPBE. In rev-vdW-DF2, all of them were too strong. RPBE's error is mostly that of NH₃ and two alkanes, which it binds too weakly or not at all. In rev-vdW-DF2, 7 differences between them of over 0.2 eV (0.61 on average) were 25% off, and 100% had the right sign. So rev-vdW-DF2 missed our pass mark (0.2 eV and 25%, with differences under 50% off and 85% right in sign). Trends between faces are barely tested. No measured case had a halogen, a precursor or a large ligand, or was on Mo or a compound.", "A random 75 early fragments were searched again, about three times as hard and from another seed. In rev-vdW-DF2 that found a state over 0.1 eV lower (3% of a mean formation energy) in 6 of them, by at most 0.8 eV. The larger ones among them had had about 50 to 65 starts on PET-MAD, where later ones have 112."], "first_starts_that_became_something_else_on_PET-MAD": {"cyclo[C(C(CF3)(O))C(O)CF2]*": 2, "cyclo[C(CF3)CC(O)CF2O]*": 1}, "formation_energy_eV": {"reaction": "2 H2O(g) + 5 CH4(g) + 5 HF(g) → CF2C(O)CC(CF3)O* + 14.5 H2(g)", "rev-vdW-DF2": 8.41, "r²SCAN+rVV10": 8.79, "optB88-vdW": 8.18, "RPBE": 11.68, "range": "3.50 eV, 38% of their mean size (0.61 eV without RPBE)", "signs": "agree"}, "in_rev-vdW-DF2": {"bonded": "O to 1 Rh (×2); C to 2 Rh; C to 1 Rh (×2)", "bonds_to_the_slab_Å": {"O1–Rh(s)": [2.12], "C3–Rh(s)": [2.02, 2.06], "C4–Rh(s)": [2.26], "O5–Rh(s)": [2.01], "C10–Rh(s)": [2.06]}, "own_bonds_Å": {"O1–C2": 1.27, "C2–C3": 1.47, "C3–C4": 1.44, "C4–O5": 1.32, "C4–C6": 1.54, "C6–F7": 1.35, "C6–F8": 1.35, "C6–F9": 1.35, "C2–C10": 1.5, "C10–F11": 1.38, "C10–F12": 1.36}, "bader_charge_e": -1.11, "bader_charges_e": {"O1": -1.05, "C2": 0.83, "C3": -0.2, "C4": 0.63, "O5": -0.99, "C6": 1.77, "F7": -0.61, "F8": -0.63, "F9": -0.63, "C10": 1.02, "F11": -0.63, "F12": -0.63}, "work_function_eV": {"clean": 5.14, "with_it": 5.56}, "d_band_centre_of_the_bonded_atoms_when_clean_eV": -1.71, "largest_move_of_a_slab_atom_Å": 0.2, "wavenumbers_cm-1": "33 39 50 68 116 146 152 181 188 206 221 263 317 350 385 422 458 486 507 556 576 588 635 656 692 767 821 1002 1010 1076 1097 1112 1176 1201 1303 1398", "poses_and_their_eV_above_it_on_the_structures_mesh": [["O to 1 Rh (×2); C to 2 Rh; C to 1 Rh (×2)", 0.0], ["O to 1 Rh (×2); C to 2 Rh; C to 1 Rh", 0.2], ["O to 1 Rh (×2); C to 1 Rh (×2); C to 2 Rh", 0.23], ["O to 1 Rh; C to 1 Rh (×3); C to 2 Rh; O to 2 Rh", 0.3]], "structure_Å": "O1 0.00 0.00 1.33; C2 0.47 1.17 1.21; C3 -0.30 2.32 0.73; C4 -1.03 3.25 1.55; O5 -1.17 4.55 1.30; C6 -1.31 2.95 3.03; F7 -0.38 3.53 3.82; F8 -1.30 1.62 3.30; F9 -2.52 3.43 3.40; C10 1.94 1.41 1.45; F11 2.16 2.57 2.17; F12 2.53 0.40 2.14; Rh(s) -1.59 -0.60 0.06; Rh(s) 0.08 2.52 -1.25; Rh(s) -2.24 2.04 0.09; Rh(s) -2.71 4.70 0.02; Rh(s) 2.49 1.59 -0.52"}, "run_times": ["a search for a fragment's poses with the learned potential PET-MAD (132 atoms): 1,877 s on 16 vCPUs (Intel Xeon).", "relaxations with a learned potential, and not DFT (132 atoms): 34 s on one shared H100.", "rev-vdW-DF2 relaxation of a slab, 5 runs (120 to 132 atoms): 124 to 843 s each on 16 vCPUs (AMD EPYC, Intel Xeon).", "rev-vdW-DF2 single point on a slab, with a search for lower electronic states, 3 runs (120 to 132 atoms): 351 to 1,351 s each on 16 vCPUs (Intel Xeon).", "r²SCAN+rVV10 single point on a slab, with a search for lower electronic states, 2 runs (120 to 132 atoms): 295 to 354 s each on 16 vCPUs (AMD EPYC).", "optB88-vdW single point on a slab, with a search for lower electronic states, 2 runs (120 to 132 atoms): 85 to 152 s each on 16 vCPUs (AMD EPYC, Intel Xeon).", "RPBE single point on a slab, with a search for lower electronic states, 2 runs (120 to 132 atoms): 174 to 411 s each on 16 vCPUs (Intel Xeon).", "rev-vdW-DF2 force constants of an adsorbate by finite differences in the DFT code, 2 runs (132 atoms): 2,226 to 5,537 s each on 16 vCPUs (AMD EPYC, Intel Xeon)."]}